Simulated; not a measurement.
{"formula": "ScAu6Si2", "space_group": "P4/mmm", "property": "Mössbauer parameters", "of": {"nucleus": "197Au"}, "method": {"name": "r²SCAN", "program": "dft", "known_error": "Those of linear gold(I) were 11 to 38% too small, and those of square-planar gold(III) up to 1.9 mm/s off, most of all where the measured one is near zero."}, "notes": ["Spin–orbit coupling is left out, which can move the gradients at and beside Au. In our tests it moved some heavy elements' by next to nothing, and Bi's in Bi₂Se₃ by over half."], "caution": "Some of these results are doubtful; see the notes after them.", "values": {"sites": {"Au1": {"isomer_shift_mm_per_s": null, "quadrupole_splitting_mm_per_s": 0.34, "Vzz_1e21_V_per_m2": 3.21, "asymmetry": 0, "Vzz_axis": "along c"}, "Au2": {"isomer_shift_mm_per_s": null, "quadrupole_splitting_mm_per_s": 0.63, "Vzz_1e21_V_per_m2": 5.93, "asymmetry": 0, "Vzz_axis": "along c"}, "Au3": {"isomer_shift_mm_per_s": null, "quadrupole_splitting_mm_per_s": 0.39, "Vzz_1e21_V_per_m2": 3.58, "asymmetry": 0.44, "Vzz_axis": "at right angles to c"}}}, "structure": {"cell": {"a": 4.181, "c": 9.029}, "sites": [["Sc", "1a", 0, 0, 0], ["Au", "1b", 0, 0, 0.5], ["Au", "1d", 0.5, 0.5, 0.5], ["Au", "4i", 0, 0.5, 0.2658], ["Si", "2h", 0.5, 0.5, 0.1239]], "relaxed_in": "r²SCAN", "starting_structure": "a guess, made by putting other elements into a known structure and scaling its cell"}, "ground_state": {"method": "r²SCAN", "program": "dft", "energy_above_hull_meV_per_atom": 76, "magnetic_order": "none"}, "notes_on_the_results": {"notes": ["The parameters are for atoms at rest. Velocities are for the γ ray of 77.3 keV. The splitting has the sign of eQVzz, for the ground level's tabulated quadrupole moment Q of +547 mb (Stone, IAEA, INDC(NDS)-0833, 2021). A site's number counts its element's sites in the structure's order.", "At Au1 the isomer shift comes out as −0.81 mm/s.", "At Au2 the isomer shift comes out as −0.33 mm/s.", "At Au3 the isomer shift comes out as +1.45 mm/s.", "At Au3, a coarser mesh of k-points changes the quadrupole splitting by 0.04 mm/s.", "By Löwdin's projections in the DFT code, Au1's d orbitals hold 9.80 electrons, and dxy + dx²−y² − (dxz + dyz)/2 − dz² is 0.00, with z along the axis of Vzz; Au2's d orbitals hold 9.76 electrons, and dxy + dx²−y² − (dxz + dyz)/2 − dz² is +0.01, with z along the axis of Vzz; Au3's d orbitals hold 9.65 electrons, and dxy + dx²−y² − (dxz + dyz)/2 − dz² is −0.08, with z along the axis of Vzz. These counts move charge from anions to cations, so they compare only between sites with like neighbours, and to about 0.03 electron. A positive imbalance makes Vzz more positive, but uneven p orbitals, which aren't counted, often outweigh it.", "The isomer shift is against a source in Pt, from the density at the nucleus by a straight line that is fitted to the measured shifts of 12 sites. It misses those by nearly a fifth of their range, so the shift isn't given as a value."]}, "run_times": {"this_property": ["r²SCAN single point with electric field gradients (9 atoms, 2,400 k-points): 2.3 min on 4 vCPUs (Intel Xeon).", "r²SCAN single point with electric field gradients on a coarser k-mesh as a check (9 atoms, 1,210 k-points): 45 s on 4 vCPUs (Intel Xeon).", "r²SCAN single point (9 atoms, 576 k-points): 23 s on 4 vCPUs (AMD EPYC).", "Together these used 14 vCPU-minutes."]}}